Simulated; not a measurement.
{"subject": "Diffusion of Li along the Σ11 (113)[1-10] symmetric tilt boundary of Ir (fcc)", "series": ["Solutes and the host's own atoms diffusing along the Σ11 (113)[1-10] symmetric tilt boundary of Ir (fcc), in which the moving element changes", "Diffusion of Li along grain boundaries of Ir (fcc), in which the boundary changes", "Diffusion of Li along the Σ11 (113)[1-10] symmetric tilt boundary of metals, in which the host changes"], "method": "Plane-wave PAW r²SCAN, at a cutoff of 570 eV, with no spin–orbit coupling, zero-point energy, tunnelling or entropy. The periodic cell has 154 sites and one defect, 9.0 Å from its images. Its size is fixed, as are the atoms at its second boundary, 12.9 Å away. The perfect crystal's cell has 108 sites, and meshes that are about as dense. A learned potential proposed the defect's forms and the hops between them, some of several atoms at once, within about 4.5 Å of the boundary. An optimiser of ours then relaxed on r²SCAN's forces the forms that might be lowest, and the forms and saddles of the lowest routes, aiming at 0.03 eV/Å, on 4 k-points and with a Gaussian smearing of 0.25 eV. Those runs had no spin. It passed by those of the host's hops that the potential, corrected by the case's DFT results, put about 0.3 eV or more under their route's top. Hops in which atoms pass from site to site in a ring round the cell were left out. Each relaxed hop was traced from end to end, in steps that move no atom by more than about 1 Å, so a short one may have no points but its ends and its top. No frequencies were calculated. Each energy is a single point on 28 k-points, with a search for lower electronic states, extrapolated from a smearing of 0.15 eV. There the program solves a few k-points and interpolates to the rest, and the search's trials take a coarser mesh. The other methods are such single points on r²SCAN's deciding structures, on 28 k-points, scaled to their own volume of Ir: PBEsol (330 eV, lengths × 0.9959) and RPBE (330 eV, lengths × 1.011). Lengths, charges and moments are r²SCAN's. A route is a chain of hops that carries Li on without end, at least partly along the named direction, and its migration barrier is its highest point over that defect's lowest form. A guest and its vacancy or extra atom travel together, within about half the cell's width, so routes on which they part are left out. Each activation energy counts from the lowest state in its own cell, so where the boundary binds the mover it can have a higher one than the crystal and still carry more. An activation energy adds the cost of forming that defect from the lowest state of Li in the same cell, with the host's atoms taken from or given to the perfect crystal.", "known_errors": "In random cases without a gap, a second search, twice as hard and on another potential, changed the easiest direction's value by 0.03 eV on average (2% of the mean value), and by over 0.1 eV in 4 of 32, and the other direction's by 0.02 eV on average (1% of the mean value), and by over 0.1 eV in 3 of 32. In tests, mostly of metals' grain boundaries, a new search in a cell of about twice the area changed the easiest direction's value by 0.15 eV on average (8% of the mean value), and by over 0.1 eV in 7 of 12, and the other direction's by 0.13 eV on average (6% of the mean value), and by over 0.1 eV in 3 of 11. One ordered boundary or interface at 0 K isn't a real one, which is more disordered and has many routes.", "lab_check": "This sort missed its lab check, of activation energies in metals. Differences between guests in one metal were off by 0.41 eV, or 148% of their measured size. Differences between metals' self-diffusion were off by 0.50 eV, or 54% of their measured size. Most guests' measurements are of the triple product, which includes segregation, and were compared with the route's top over the guest in the perfect crystal. The median of three of our higher-energy boundaries stood for a polycrystal. Each was taken in its easiest direction, though a real polycrystal needs the harder ones too.", "clean_boundary": {"method": "r²SCAN", "crystal": "fcc", "sigma": 11, "disorientation_deg": 50.48, "energy_J_m2": 0.605, "excess_volume_A": 0.13, "work_of_separation_J_m2": 5.66, "roomiest_hole_radius_A": 2.08, "roomiest_hole_radius_in_the_bulk_A": 1.92, "repeat_in_coincidence_cells": 1, "found_by": "A search of 2,755 trials on interatomic potentials, ranked by the learned PET-MAD, varied the grains' slide, the boundary's number of atoms and its repeat, at the crystal's composition. r²SCAN relaxed the lowest candidates, and this is the lowest of those that ended soundly, or the simplest that ties with it."}, "in_the_perfect_crystal": [{"defect": "Li on a site", "searched": {"PET-MAD": {"starts": 5, "forms": 1}, "r²SCAN": {"forms": 1}}, "forms": [{"form": "A", "Li": {"neighbours_A": {"Ir": [2.7, 2.7, 2.7, 2.7, 2.7, 2.7, 2.7, 2.7, 2.7, 2.7, 2.71, 2.71]}, "next_atom_beyond_those_A": 3.82, "Voronoi_volume_A3": 14.0, "from_the_nearest_Ir_site_A": 0.0, "Bader_charge_e": 0.85}, "over_the_lowest_form_eV": {"r²SCAN": 0.0}}], "lowest_form_over_the_lowest_state_of_Li_here_eV": {"r²SCAN": 0.0, "PBEsol": 0.0, "RPBE": 0.0}}, {"defect": "Li in place of Ir, with one Ir vacancy", "searched": {"PET-MAD": {"starts": 20, "forms": 4, "paths": 6}, "r²SCAN": {"forms": 3, "paths": 2}}, "forms": [{"form": "A", "Li": {"neighbours_A": {"Ir": [2.69, 2.69, 2.69, 2.69, 2.71, 2.71, 2.72, 2.72, 2.72, 2.72, 2.72, 2.76]}, "next_atom_beyond_those_A": 3.79, "Voronoi_volume_A3": 14.1, "from_the_nearest_Ir_site_A": 0.04, "Bader_charge_e": 0.85}, "emptiest_Ir_site_before_it_was_emptied": {"neighbours_A": {"Ir": [2.72, 2.72, 2.72, 2.72, 2.72, 2.72, 2.72, 2.72, 2.72, 2.72, 2.72, 2.72]}, "next_atom_beyond_those_A": 3.84, "Voronoi_volume_A3": 14.2}, "nearest_atom_to_that_site_now_A": 2.68, "Li_to_that_A": 5.4, "over_the_lowest_form_eV": {"r²SCAN": 0.0}}, {"form": "B", "Li": {"neighbours_A": {"Ir": [2.69, 2.69, 2.7, 2.7, 2.7, 2.71, 2.71, 2.71, 2.71, 2.71, 2.72, 2.73]}, "next_atom_beyond_those_A": 3.82, "Voronoi_volume_A3": 14.0, "from_the_nearest_Ir_site_A": 0.0, "Bader_charge_e": 0.85}, "emptiest_Ir_site_before_it_was_emptied": {"neighbours_A": {"Ir": [2.72, 2.72, 2.72, 2.72, 2.72, 2.72, 2.72, 2.72, 2.72, 2.72, 2.72, 2.72]}, "next_atom_beyond_those_A": 3.84, "Voronoi_volume_A3": 14.2}, "nearest_atom_to_that_site_now_A": 2.67, "Li_to_that_A": 4.71, "over_the_lowest_form_eV": {"r²SCAN": 0.06}}, {"form": "C", "Li": {"neighbours_A": {"Ir": [2.67, 2.67, 2.67, 2.67, 2.68, 2.68, 2.76, 2.76, 2.76, 2.76, 2.81]}, "next_atom_beyond_those_A": 3.7, "Voronoi_volume_A3": 15.4, "from_the_nearest_Ir_site_A": 0.11, "Bader_charge_e": 0.85}, "emptiest_Ir_site_before_it_was_emptied": {"neighbours_A": {"Ir": [2.72, 2.72, 2.72, 2.72, 2.72, 2.72, 2.72, 2.72, 2.72, 2.72, 2.72, 2.72]}, "next_atom_beyond_those_A": 3.84, "Voronoi_volume_A3": 14.2}, "nearest_atom_to_that_site_now_A": 2.61, "Li_to_that_A": 2.61, "over_the_lowest_form_eV": {"r²SCAN": 0.26}}], "lowest_form_over_the_lowest_state_of_Li_here_eV": {"r²SCAN": 1.66, "PBEsol": 1.91, "RPBE": 1.57}, "main_hops": [{"hop": 1, "between_forms": ["C", "C"], "atoms_that_move_A": [["Li", 2.5]], "Li_at_the_top": {"neighbours_A": {"Ir": [2.42, 2.42, 2.42, 2.42]}, "next_atom_beyond_those_A": 2.97, "Voronoi_volume_A3": 17.4, "Bader_charge_e": 0.85}, "top_over_its_two_ends_eV": {"r²SCAN": [0.52, 0.52]}, "top_over_the_lowest_form_eV": {"r²SCAN": 0.78}}, {"hop": 2, "between_forms": ["C", "C"], "atoms_that_move_A": [["Ir", 2.71]], "Ir_at_the_top": {"neighbours_A": {"Li": [2.36], "Ir": [2.43, 2.5, 2.61, 2.72, 2.72]}, "next_atom_beyond_those_A": 3.2, "Voronoi_volume_A3": 17.6, "Bader_charge_e": -0.04}, "top_over_its_two_ends_eV": {"r²SCAN": [2.22, 2.22]}, "top_over_the_lowest_form_eV": {"r²SCAN": 2.47}}], "lowest_route_in_any_direction": {"hops_in_a_repeat": 4, "repeat_A": 2.72, "highest_hop": 2, "migration_barrier_eV": {"r²SCAN": 2.47, "PBEsol": 2.54, "RPBE": 2.32}}}, {"defect": "Li as an interstitial, or on a site beside an interstitial Ir atom", "not_calculated": "The learned potential put this defect's forms, and any routes that it found, over 1 eV above another's."}], "at_the_boundary": [{"defect": "Li on a site", "searched": {"PET-MAD": {"starts": 20, "forms": 4}, "r²SCAN": {"forms": 4}}, "forms": [{"form": "A", "Li": {"height_A": 1.27, "neighbours_A": {"Ir": [2.54, 2.66, 2.66, 2.68, 2.68, 2.68, 2.72, 2.72, 2.74, 2.74, 2.79]}, "next_atom_beyond_those_A": 3.71, "Voronoi_volume_A3": 14.5, "from_the_nearest_Ir_site_A": 0.03, "Bader_charge_e": 0.85}, "over_the_lowest_form_eV": {"r²SCAN": 0.0}}, {"form": "B", "Li": {"height_A": 0.0, "neighbours_A": {"Ir": [2.72, 2.72, 2.72, 2.72, 2.74, 2.74, 2.74, 2.74, 2.8, 2.8, 2.8, 2.8]}, "next_atom_beyond_those_A": 3.83, "Voronoi_volume_A3": 15.0, "from_the_nearest_Ir_site_A": 0.06, "Bader_charge_e": 0.86}, "over_the_lowest_form_eV": {"r²SCAN": 0.06}}], "lowest_form_over_the_lowest_state_of_Li_here_eV": {"r²SCAN": 0.0, "PBEsol": 0.0, "RPBE": 0.0}}, {"defect": "Li in place of Ir, with one Ir vacancy", "searched": {"PET-MAD": {"starts": 103, "forms": 87, "paths": 320}, "r²SCAN": {"forms": 14, "paths": 12, "further_tops_looked_at": 5}}, "forms": [{"form": "A", "Li": {"height_A": 0.69, "neighbours_A": {"Ir": [2.6, 2.63, 2.63, 2.77, 2.77, 2.86, 2.86, 2.99, 3.17, 3.17]}, "next_atom_beyond_those_A": 3.33, "Voronoi_volume_A3": 18.1, "from_the_nearest_Ir_site_A": 0.61, "Bader_charge_e": 0.87}, "emptiest_Ir_site_before_it_was_emptied": {"height_A": 1.29, "neighbours_A": {"Ir": [2.58, 2.67, 2.67, 2.67, 2.67, 2.68, 2.72, 2.72, 2.76, 2.76, 2.8]}, "next_atom_beyond_those_A": 3.75, "Voronoi_volume_A3": 14.6}, "nearest_atom_to_that_site_now_A": 1.99, "Li_to_that_A": 1.99, "over_the_lowest_form_eV": {"r²SCAN": 0.0}}, {"form": "B", "Li": {"height_A": 1.26, "neighbours_A": {"Ir": [2.53, 2.67, 2.67, 2.67, 2.68, 2.69, 2.72, 2.73, 2.74, 2.77, 2.78]}, "next_atom_beyond_those_A": 3.7, "Voronoi_volume_A3": 14.5, "from_the_nearest_Ir_site_A": 0.03, "Bader_charge_e": 0.85}, "emptiest_Ir_site_before_it_was_emptied": {"height_A": 1.29, "neighbours_A": {"Ir": [2.58, 2.67, 2.67, 2.67, 2.67, 2.68, 2.72, 2.72, 2.76, 2.76, 2.8]}, "next_atom_beyond_those_A": 3.75, "Voronoi_volume_A3": 14.6}, "nearest_atom_to_that_site_now_A": 2.5, "Li_to_that_A": 6.0, "over_the_lowest_form_eV": {"r²SCAN": 0.21}}, {"form": "C", "Li": {"height_A": 1.26, "neighbours_A": {"Ir": [2.51, 2.61, 2.62, 2.66, 2.71, 2.75, 2.75, 2.76, 2.82, 2.89]}, "next_atom_beyond_those_A": 3.52, "Voronoi_volume_A3": 16.0, "from_the_nearest_Ir_site_A": 0.18, "Bader_charge_e": 0.85}, "emptiest_Ir_site_before_it_was_emptied": {"height_A": 1.29, "neighbours_A": {"Ir": [2.58, 2.67, 2.67, 2.67, 2.67, 2.68, 2.72, 2.72, 2.76, 2.76, 2.8]}, "next_atom_beyond_those_A": 3.75, "Voronoi_volume_A3": 14.6}, "nearest_atom_to_that_site_now_A": 2.47, "Li_to_that_A": 2.55, "over_the_lowest_form_eV": {"r²SCAN": 0.21}}, {"form": "D", "Li": {"height_A": 0.0, "neighbours_A": {"Ir": [2.71, 2.72, 2.72, 2.72, 2.73, 2.74, 2.75, 2.76, 2.79, 2.8, 2.8, 2.82]}, "next_atom_beyond_those_A": 3.83, "Voronoi_volume_A3": 15.0, "from_the_nearest_Ir_site_A": 0.07, "Bader_charge_e": 0.86}, "emptiest_Ir_site_before_it_was_emptied": {"height_A": 1.29, "neighbours_A": {"Ir": [2.58, 2.67, 2.67, 2.67, 2.67, 2.68, 2.72, 2.72, 2.76, 2.76, 2.8]}, "next_atom_beyond_those_A": 3.75, "Voronoi_volume_A3": 14.6}, "nearest_atom_to_that_site_now_A": 2.5, "Li_to_that_A": 4.77, "over_the_lowest_form_eV": {"r²SCAN": 0.28}}, {"form": "E", "Li": {"height_A": 1.26, "neighbours_A": {"Ir": [2.53, 2.66, 2.66, 2.66, 2.68, 2.68, 2.72, 2.72, 2.73, 2.74, 2.78]}, "next_atom_beyond_those_A": 3.7, "Voronoi_volume_A3": 14.3, "from_the_nearest_Ir_site_A": 0.03, "Bader_charge_e": 0.85}, "emptiest_Ir_site_before_it_was_emptied": {"height_A": 1.29, "neighbours_A": {"Ir": [2.58, 2.67, 2.67, 2.67, 2.67, 2.68, 2.72, 2.72, 2.76, 2.76, 2.8]}, "next_atom_beyond_those_A": 3.75, "Voronoi_volume_A3": 14.6}, "nearest_atom_to_that_site_now_A": 2.49, "Li_to_that_A": 3.73, "over_the_lowest_form_eV": {"r²SCAN": 0.33}}, {"form": "F", "Li": {"height_A": 0.03, "neighbours_A": {"Ir": [2.69, 2.69, 2.7, 2.71, 2.75, 2.75, 2.76, 2.77, 2.78, 2.79, 2.8]}, "next_atom_beyond_those_A": 3.82, "Voronoi_volume_A3": 15.9, "from_the_nearest_Ir_site_A": 0.05, "Bader_charge_e": 0.86}, "emptiest_Ir_site_before_it_was_emptied": {"height_A": 1.29, "neighbours_A": {"Ir": [2.58, 2.67, 2.67, 2.67, 2.67, 2.68, 2.72, 2.72, 2.76, 2.76, 2.8]}, "next_atom_beyond_those_A": 3.75, "Voronoi_volume_A3": 14.6}, "nearest_atom_to_that_site_now_A": 2.52, "Li_to_that_A": 2.74, "over_the_lowest_form_eV": {"r²SCAN": 0.5}}, {"form": "G", "Li": {"height_A": 0.0, "neighbours_A": {"Ir": [2.71, 2.71, 2.73, 2.74, 2.74, 2.74, 2.75, 2.77, 2.77, 2.78, 2.84, 2.84]}, "next_atom_beyond_those_A": 3.81, "Voronoi_volume_A3": 15.1, "from_the_nearest_Ir_site_A": 0.07, "Bader_charge_e": 0.86}, "emptiest_Ir_site_before_it_was_emptied": {"height_A": 0.0, "neighbours_A": {"Ir": [2.72, 2.72, 2.74, 2.74, 2.74, 2.74, 2.76, 2.76, 2.76, 2.76, 2.8, 2.8]}, "next_atom_beyond_those_A": 3.9, "Voronoi_volume_A3": 15.0}, "nearest_atom_to_that_site_now_A": 2.68, "Li_to_that_A": 5.4, "over_the_lowest_form_eV": {"r²SCAN": 0.54}}, {"form": "H", "Li": {"height_A": 1.24, "neighbours_A": {"Ir": [2.52, 2.65, 2.68, 2.69, 2.7, 2.71, 2.71, 2.73, 2.75, 2.81]}, "next_atom_beyond_those_A": 3.62, "Voronoi_volume_A3": 15.8, "from_the_nearest_Ir_site_A": 0.08, "Bader_charge_e": 0.85}, "emptiest_Ir_site_before_it_was_emptied": {"height_A": 0.0, "neighbours_A": {"Ir": [2.72, 2.72, 2.74, 2.74, 2.74, 2.74, 2.76, 2.76, 2.76, 2.76, 2.8, 2.8]}, "next_atom_beyond_those_A": 3.9, "Voronoi_volume_A3": 15.0}, "nearest_atom_to_that_site_now_A": 2.68, "Li_to_that_A": 2.68, "over_the_lowest_form_eV": {"r²SCAN": 0.69}}], "lowest_form_over_the_lowest_state_of_Li_here_eV": {"r²SCAN": 1.26, "PBEsol": 1.49, "RPBE": 1.16}, "main_hops": [{"hop": 1, "between_forms": ["C", "C"], "atoms_that_move_A": [["Li", 2.37]], "Li_at_the_top": {"height_A": 1.06, "neighbours_A": {"Ir": [2.43, 2.45, 2.55, 2.64, 2.64, 2.92, 2.92, 3.06, 3.06]}, "next_atom_beyond_those_A": 3.57, "Voronoi_volume_A3": 17.3, "Bader_charge_e": 0.86}, "top_over_its_two_ends_eV": {"r²SCAN": [0.17, 0.17]}, "top_over_the_lowest_form_eV": {"r²SCAN": 0.38}}, {"hop": 2, "between_forms": ["F", "H"], "atoms_that_move_A": [["Li", 2.66]], "Li_at_the_top": {"height_A": 0.74, "neighbours_A": {"Ir": [2.37, 2.41, 2.42, 2.52, 2.85, 2.87, 2.89]}, "next_atom_beyond_those_A": 3.42, "Voronoi_volume_A3": 17.7, "Bader_charge_e": 0.85}, "top_over_its_two_ends_eV": {"r²SCAN": [0.71, 0.52]}, "top_over_the_lowest_form_eV": {"r²SCAN": 1.21}}, {"hop": 3, "between_forms": ["B", "E"], "atoms_that_move_A": [["Ir", 2.7]], "Ir_at_the_top": {"height_A": 1.04, "neighbours_A": {"Ir": [2.48, 2.53, 2.57, 2.59, 2.69, 2.74, 2.91, 3.03]}, "next_atom_beyond_those_A": 3.29, "Voronoi_volume_A3": 17.3, "Bader_charge_e": 0.06}, "top_over_its_two_ends_eV": {"r²SCAN": [1.29, 1.17]}, "top_over_the_lowest_form_eV": {"r²SCAN": 1.5}}, {"hop": 4, "between_forms": ["one that isn't listed", "one that isn't listed"], "atoms_that_move_A": [["Ir", 2.76]], "Ir_at_the_top": {"height_A": 0.73, "neighbours_A": {"Ir": [2.39, 2.48, 2.49]}, "next_atom_beyond_those_A": 2.81, "Voronoi_volume_A3": 18.7, "Bader_charge_e": 0.1}, "top_over_the_lowest_form_eV": {"r²SCAN": 2.49}}, {"hop": 5, "between_forms": ["D", "one that isn't listed"], "atoms_that_move_A": [["Ir", 2.67]], "Ir_at_the_top": {"height_A": 0.8, "neighbours_A": {"Ir": [2.41, 2.43, 2.47, 2.64, 2.76, 2.88, 2.97]}, "next_atom_beyond_those_A": 3.31, "Voronoi_volume_A3": 18.1, "Bader_charge_e": 0.05}, "top_over_the_lowest_form_eV": {"r²SCAN": 2.49}}, {"hop": 6, "between_forms": ["D", "G"], "atoms_that_move_A": [["Ir", 2.76]], "Ir_at_the_top": {"height_A": 0.7, "neighbours_A": {"Ir": [2.38, 2.49, 2.49, 2.85, 2.87, 2.97, 2.98]}, "next_atom_beyond_those_A": 3.42, "Voronoi_volume_A3": 18.5, "Bader_charge_e": 0.1}, "top_over_its_two_ends_eV": {"r²SCAN": [2.22, 1.96]}, "top_over_the_lowest_form_eV": {"r²SCAN": 2.5}}], "lowest_route_along_[1-10]": {"hops_in_a_repeat": 11, "repeat_A": {"[1-10]": 2.72, "[33-2]": 0.0}, "highest_hop": 3, "migration_barrier_eV": {"r²SCAN": 1.5, "PBEsol": 1.5, "RPBE": 1.4}}, "lowest_route_along_[33-2]": {"hops_in_a_repeat": 14, "repeat_A": {"[1-10]": 1.36, "[33-2]": 4.51}, "highest_hop": 6, "migration_barrier_eV": {"r²SCAN": 2.5, "PBEsol": 2.6, "RPBE": 2.31}}}, {"defect": "Li as an interstitial, or on a site beside an interstitial Ir atom", "not_calculated": "The learned potential put this defect's forms, and any routes that it found, over 1 eV above another's."}], "result": {"in the perfect crystal": {"carried_in_r²SCAN_by": "Li in place of Ir, with one Ir vacancy", "activation_energy_eV": {"r²SCAN": 4.13, "PBEsol": 4.45, "RPBE": 3.89}}, "along [1-10]": {"carried_in_r²SCAN_by": "Li in place of Ir, with one Ir vacancy", "activation_energy_eV": {"r²SCAN": 2.75, "PBEsol": 2.99, "RPBE": 2.56}}, "along [33-2]": {"carried_in_r²SCAN_by": "Li in place of Ir, with one Ir vacancy", "activation_energy_eV": {"r²SCAN": 3.76, "PBEsol": 4.08, "RPBE": 3.47}}, "segregation_energy_eV_negative_if_bound": {"r²SCAN": -0.14, "PBEsol": -0.15, "RPBE": -0.13}, "easiest_top_over_the_lowest_state_in_the_perfect_crystal_eV": {"r²SCAN": 2.62, "PBEsol": 2.85, "RPBE": 2.43}, "easiest_direction_less_the_perfect_crystal_eV": {"r²SCAN": -1.38, "PBEsol": -1.45, "RPBE": -1.33}, "agreement": "The methods agree on the sign. In r²SCAN, PBEsol and RPBE the activation energy is lower along the boundary. They span 0.12 eV, or 8% of the largest.", "with_the_segregation_energy_counted": {"about": "That difference plus the segregation energy is the change in the activation energy of the flux of Li, while it's dilute and in equilibrium with the perfect crystal. A strongly bound one soon fills its sites, and then gains less.", "easiest_direction_less_the_perfect_crystal_eV": {"r²SCAN": -1.52, "PBEsol": -1.6, "RPBE": -1.46}, "agreement": "The methods agree on the sign. In r²SCAN, PBEsol and RPBE that flux has a lower activation energy along the boundary. They span 0.14 eV, or 9% of the largest."}, "log10_rates": {"about": "The common logarithm of (kT/h) exp(−E/kT), per second, with that activation energy as E. The prefactor is assumed, and entropies and correlation are left out, so it may be off by a few powers of ten.", "at_100_C": {"easiest direction": {"r²SCAN": -24.3, "PBEsol": -27.5, "RPBE": -21.7, "spread": 5.8}, "perfect crystal": {"r²SCAN": -42.9, "PBEsol": -47.2, "RPBE": -39.6, "spread": 7.6}}, "at_400_C": {"easiest direction": {"r²SCAN": -7.4, "PBEsol": -9.2, "RPBE": -6.0, "spread": 3.2}, "perfect crystal": {"r²SCAN": -17.8, "PBEsol": -20.2, "RPBE": -16.0, "spread": 4.2}}}}, "structures": {"of": "Li in place of Ir, with one Ir vacancy, at the boundary, relaxed in r²SCAN", "cell_A": [[9.5158, -4.5086, 0.0], [0.0, 9.0173, 0.0], [0.0, 0.0, 25.7641]], "boundary_at_z_A": 12.88, "symbols": "Ir Ir Ir Ir Ir Ir Ir Ir Ir Ir Ir Ir Ir Ir Ir Ir Ir Ir Ir Ir Ir Ir Ir Ir Ir Ir Ir Ir Ir Ir Ir Ir Ir Ir Ir Ir Ir Ir Ir Ir Ir Ir Ir Ir Ir Ir Ir Ir Ir Ir Ir Ir Ir Ir Ir Ir Ir Ir Ir Ir Ir Ir Ir Ir Ir Ir Ir Ir Ir Ir Ir Ir Ir Ir Ir Ir Ir Ir Ir Ir Ir Ir Ir Ir Ir Ir Ir Ir Ir Ir Ir Ir Ir Ir Ir Ir Ir Ir Ir Ir Ir Ir Ir Ir Ir Ir Ir Ir Ir Ir Ir Ir Ir Ir Ir Ir Ir Ir Ir Ir Ir Ir Ir Ir Ir Ir Ir Ir Ir Ir Ir Ir Ir Ir Ir Ir Ir Ir Ir Ir Ir Ir Ir Ir Ir Ir Ir Ir Ir Ir Ir Ir Li", "lowest_form_A": [[0.68, 2.23, 0.0], [2.04, 0.2, 1.29], [2.04, 0.2, 24.47], [2.04, 6.74, 0.0], [3.4, 4.71, 1.29], [3.4, 4.71, 24.47], [3.4, 2.23, 0.0], [4.76, 0.2, 1.29], [4.76, 0.2, 24.47], [4.76, 6.74, 0.0], [6.12, 4.71, 1.29], [6.12, 4.71, 24.47], [6.12, 2.23, 0.0], [7.48, 0.2, 1.29], [7.48, 0.2, 24.47], [7.48, 6.74, 0.0], [8.84, 4.71, 1.29], [8.84, 4.71, 24.47], [8.84, 2.23, 0.0], [10.2, 0.2, 1.29], [10.2, 0.2, 24.47], [2.04, 2.67, 2.35], [0.68, 0.62, 3.56], [3.4, 3.07, 4.7], [2.04, 1.03, 5.88], [2.04, 3.48, 7.04], [0.69, 1.44, 8.2], [3.38, 3.89, 9.36], [2.04, 1.88, 10.59], [3.42, 2.27, 12.89], [2.04, 1.88, 15.18], [3.38, 3.9, 16.4], [0.69, 1.44, 17.57], [2.04, 3.48, 18.73], [2.04, 1.03, 19.89], [3.4, 3.07, 21.06], [0.68, 0.62, 22.2], [2.04, 2.67, 23.42], [3.4, 7.18, 2.35], [2.04, 5.13, 3.56], [4.76, 7.58, 4.7], [3.4, 5.53, 5.88], [3.4, 7.99, 7.03], [2.04, 5.95, 8.24], [4.76, 8.39, 9.33], [3.38, 6.33, 10.57], [3.41, 8.82, 11.59], [4.73, 6.75, 12.88], [3.42, 8.82, 14.18], [3.38, 6.32, 15.2], [4.76, 8.39, 16.43], [2.04, 5.95, 17.53], [3.4, 7.99, 18.74], [3.4, 5.53, 19.88], [4.76, 7.58, 21.06], [2.04, 5.13, 22.2], [3.4, 7.18, 23.42], [4.76, 2.67, 2.35], [3.4, 0.62, 3.56], [6.11, 3.07, 4.72], [4.76, 1.02, 5.87], [4.75, 3.48, 7.04], [3.39, 1.44, 8.2], [6.12, 3.89, 9.34], [4.74, 1.86, 10.55], [4.74, 4.29, 11.6], [6.13, 2.28, 12.88], [4.73, 4.3, 14.16], [4.74, 1.86, 15.21], [6.11, 3.9, 16.43], [3.39, 1.44, 17.57], [4.75, 3.48, 18.73], [4.76, 1.02, 19.89], [6.11, 3.07, 21.05], [3.4, 0.62, 22.2], [4.76, 2.67, 23.42], [6.12, 7.18, 2.35], [4.76, 5.13, 3.56], [7.48, 7.58, 4.72], [6.12, 5.53, 5.88], [6.12, 7.99, 7.02], [4.76, 5.94, 8.21], [7.48, 8.4, 9.34], [6.11, 6.34, 10.55], [6.11, 8.81, 11.59], [7.47, 6.78, 12.88], [6.12, 8.81, 14.17], [6.12, 6.34, 15.21], [7.48, 8.4, 16.42], [4.76, 5.94, 17.56], [6.12, 7.99, 18.74], [6.12, 5.53, 19.89], [7.49, 7.58, 21.05], [4.76, 5.13, 22.2], [6.12, 7.18, 23.42], [7.48, 2.67, 2.35], [6.12, 0.62, 3.56], [8.84, 3.07, 4.7], [7.48, 1.02, 5.88], [7.48, 3.48, 7.02], [6.11, 1.43, 8.2], [8.84, 3.88, 9.33], [7.48, 1.83, 10.55], [7.48, 4.3, 11.59], [8.88, 2.24, 12.88], [7.48, 4.3, 14.17], [7.48, 1.83, 15.21], [8.84, 3.88, 16.43], [6.11, 1.42, 17.56], [7.48, 3.48, 18.74], [7.48, 1.02, 19.89], [8.84, 3.07, 21.06], [6.12, 0.62, 22.2], [7.48, 2.67, 23.41], [8.84, 7.18, 2.35], [7.48, 5.13, 3.56], [10.2, 7.58, 4.7], [8.84, 5.53, 5.87], [8.84, 7.99, 7.04], [7.48, 5.93, 8.2], [10.22, 8.4, 9.36], [8.86, 6.37, 10.55], [8.85, 8.8, 11.6], [10.18, 6.78, 12.88], [8.88, 8.8, 14.16], [8.86, 6.37, 15.21], [10.22, 8.4, 16.4], [7.49, 5.93, 17.56], [8.84, 7.99, 18.73], [8.84, 5.53, 19.89], [10.2, 7.58, 21.06], [7.48, 5.13, 22.2], [8.84, 7.18, 23.42], [10.2, 2.67, 2.35], [8.83, 0.62, 3.56], [11.55, 3.07, 4.7], [10.2, 1.02, 5.88], [10.19, 3.48, 7.03], [8.84, 1.43, 8.2], [11.56, 3.9, 9.34], [10.21, 1.82, 10.57], [10.18, 4.31, 11.59], [11.56, 2.4, 12.88], [10.18, 4.31, 14.18], [10.22, 1.81, 15.2], [11.56, 3.9, 16.42], [8.84, 1.43, 17.56], [10.2, 3.48, 18.74], [10.2, 1.02, 19.89], [11.56, 3.07, 21.06], [8.84, 0.62, 22.2], [10.2, 2.67, 23.42], [2.04, 4.4, 12.19]], "top_of_the_easiest_route_A": [[0.68, 2.23, 0.0], [2.04, 0.2, 1.29], [2.04, 0.2, 24.47], [2.04, 6.74, 0.0], [3.4, 4.71, 1.29], [3.4, 4.71, 24.47], [3.4, 2.23, 0.0], [4.76, 0.2, 1.29], [4.76, 0.2, 24.47], [4.76, 6.74, 0.0], [6.12, 4.71, 1.29], [6.12, 4.71, 24.47], [6.12, 2.23, 0.0], [7.48, 0.2, 1.29], [7.48, 0.2, 24.47], [7.48, 6.74, 0.0], [8.84, 4.71, 1.29], [8.84, 4.71, 24.47], [8.84, 2.23, 0.0], [10.2, 0.2, 1.29], [10.2, 0.2, 24.47], [2.04, 2.66, 2.35], [0.68, 0.61, 3.56], [3.39, 3.05, 4.7], [2.03, 1.0, 5.88], [2.02, 3.46, 7.04], [0.68, 1.41, 8.21], [3.38, 3.86, 9.35], [2.02, 1.81, 10.56], [3.41, 2.27, 12.9], [2.02, 4.33, 14.16], [2.03, 1.88, 15.18], [3.42, 3.9, 16.41], [0.7, 1.47, 17.57], [2.05, 3.51, 18.73], [2.05, 1.04, 19.9], [3.4, 3.09, 21.05], [0.68, 0.63, 22.2], [2.04, 2.68, 23.41], [3.4, 7.17, 2.35], [2.04, 5.11, 3.57], [4.76, 7.56, 4.71], [3.39, 5.51, 5.88], [3.39, 7.96, 7.02], [2.02, 5.91, 8.24], [4.73, 8.36, 9.32], [3.38, 6.31, 10.54], [3.4, 8.77, 11.61], [4.72, 6.74, 12.86], [3.42, 8.82, 14.17], [3.43, 6.38, 15.2], [4.78, 8.43, 16.42], [2.07, 5.96, 17.55], [3.41, 8.02, 18.73], [3.41, 5.55, 19.89], [4.77, 7.6, 21.06], [2.05, 5.14, 22.2], [3.4, 7.19, 23.42], [4.76, 2.66, 2.35], [3.4, 0.6, 3.56], [6.1, 3.05, 4.71], [4.75, 1.0, 5.87], [4.75, 3.45, 7.02], [3.38, 1.41, 8.21], [6.1, 3.85, 9.33], [4.72, 1.82, 10.56], [4.75, 4.26, 11.59], [6.12, 2.22, 12.91], [4.77, 4.32, 14.15], [4.77, 1.83, 15.22], [6.14, 3.94, 16.42], [3.4, 1.45, 17.56], [4.76, 3.51, 18.73], [4.77, 1.04, 19.89], [6.12, 3.08, 21.06], [3.4, 0.63, 22.2], [4.76, 2.68, 23.41], [6.12, 7.17, 2.35], [4.76, 5.12, 3.56], [7.48, 7.56, 4.72], [6.11, 5.51, 5.88], [6.12, 7.96, 7.05], [4.74, 5.91, 8.2], [7.47, 8.37, 9.37], [6.1, 6.3, 10.54], [7.51, 6.66, 12.83], [6.07, 8.75, 11.62], [6.16, 6.48, 15.14], [7.51, 8.44, 16.43], [4.78, 5.97, 17.55], [6.13, 8.02, 18.73], [6.13, 5.56, 19.89], [7.49, 7.59, 21.07], [4.76, 5.14, 22.2], [6.12, 7.18, 23.42], [7.48, 2.66, 2.35], [6.11, 0.61, 3.57], [8.83, 3.05, 4.7], [7.47, 1.0, 5.88], [7.47, 3.46, 7.03], [6.1, 1.4, 8.21], [8.83, 3.86, 9.34], [7.47, 1.79, 10.55], [7.47, 4.24, 11.59], [8.83, 2.22, 12.9], [7.5, 4.34, 14.17], [7.51, 1.94, 15.31], [8.86, 3.95, 16.44], [6.12, 1.47, 17.56], [7.48, 3.51, 18.74], [7.49, 1.04, 19.89], [8.85, 3.08, 21.06], [6.12, 0.63, 22.2], [7.48, 2.67, 23.42], [8.84, 7.17, 2.35], [7.47, 5.12, 3.56], [10.19, 7.56, 4.7], [8.84, 5.51, 5.87], [8.82, 7.96, 7.05], [7.48, 5.9, 8.2], [10.19, 8.37, 9.38], [8.86, 6.33, 10.57], [8.78, 8.76, 11.75], [10.21, 6.8, 12.88], [7.12, 8.95, 13.92], [8.84, 6.41, 15.21], [10.19, 8.43, 16.4], [7.49, 6.0, 17.57], [8.85, 8.02, 18.72], [8.84, 5.56, 19.89], [10.2, 7.6, 21.06], [7.48, 5.14, 22.2], [8.84, 7.18, 23.42], [10.2, 2.66, 2.35], [8.83, 0.61, 3.57], [11.55, 3.05, 4.71], [10.19, 1.0, 5.88], [10.18, 3.45, 7.03], [8.83, 1.4, 8.22], [11.54, 3.85, 9.35], [10.18, 1.78, 10.57], [10.18, 4.25, 11.61], [11.54, 2.24, 12.91], [10.2, 4.33, 14.17], [10.22, 1.84, 15.21], [11.56, 3.91, 16.43], [8.86, 1.48, 17.55], [10.21, 3.5, 18.74], [10.21, 1.04, 19.89], [11.57, 3.09, 21.05], [8.84, 0.63, 22.2], [10.2, 2.68, 23.42], [2.02, 4.28, 11.63]]}, "run_times": ["search for forms and paths on the learned potential PET-MAD, 14 runs (107 to 154 atoms): 2 to 1,216 s each on 8 vCPUs (AMD EPYC, Intel Xeon).", "search for forms and paths on the learned potential PET-MAD, 2 runs (153 to 155 atoms): 1,478 to 2,139 s each on 16 vCPUs (AMD EPYC).", "force constants on the learned potential PET-MAD, from which DFT's optimiser starts, 11 runs (153 to 154 atoms): 59 to 292 s each on 8 vCPUs (AMD EPYC, Intel Xeon).", "r²SCAN relaxations of forms, paths and saddles in the DFT code, 13 runs (153 to 154 atoms): 15 to 101 s each on one H100.", "r²SCAN single point, with a search for lower electronic states, in the DFT code, 21 runs (107 to 154 atoms): 41 to 95 s each on one H100.", "PBEsol stresses of the perfect crystal, for its lattice, in the DFT code (1 atoms): 5 s on 16 vCPUs (AMD EPYC).", "PBEsol single point, with a search for lower electronic states, in the DFT code, 6 runs (153 to 154 atoms): 25 to 27 s each on one H100.", "RPBE stresses of the perfect crystal, for its lattice, in the DFT code (1 atoms): 5 s on 16 vCPUs (AMD EPYC).", "RPBE single point, with a search for lower electronic states, in the DFT code, 6 runs (153 to 154 atoms): 25 to 37 s each on one H100.", "r²SCAN single point, with a search for lower electronic states, in the DFT code (153 atoms): 4,306 s on 16 vCPUs (Intel Xeon Platinum 8488C).", "r²SCAN single point, with a search for lower electronic states, in the DFT code, 2 runs (108 to 154 atoms): 49 to 67 s each on one H200.", "PBEsol single point, with a search for lower electronic states, in the DFT code (154 atoms): 23 s on one H200.", "RPBE single point, with a search for lower electronic states, in the DFT code (154 atoms): 34 s on one H200.", "r²SCAN relaxations of forms, paths and saddles in the DFT code, 6 runs (107 to 108 atoms): 357 to 834 s each on 8 vCPUs (AMD EPYC 9755).", "PBEsol single point, with a search for lower electronic states, in the DFT code, 4 runs (107 to 108 atoms): 200 to 233 s each on 8 vCPUs (AMD EPYC, AMD EPYC 9755).", "RPBE single point, with a search for lower electronic states, in the DFT code, 4 runs (107 to 108 atoms): 258 to 419 s each on 8 vCPUs (AMD EPYC, AMD EPYC 9755)."]}